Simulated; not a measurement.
{"formula": "RhNbO4", "space_group": "Cmmm", "property": "plasma frequency and Fermi velocity", "method": {"name": "r²SCAN", "program": "The DFT code and BoltzTraP2 26.3.1", "known_error": "In our tests on 28 metals, its plasma frequencies missed the measured ones by 13% in the median and were mostly too high, most of all in the magnets Fe and FeSn, at 1.7 and 2.6 times the measured."}, "caution": "Some of these results are doubtful; see the notes after them.", "values": {"plasma_frequency_eV": null, "rms_fermi_velocity_1e5_m_per_s": null, "resistivity_times_mean_free_path_1e-16_ohm_m2": null}, "structure": {"cell": {"a": 6.511, "b": 6.589, "c": 3.116}, "sites": [["Rh", "2a", 0, 0, 0], ["Nb", "2c", 0.5, 0, 0.5], ["O", "4h", 0.1975, 0, 0.5], ["O", "4i", 0, 0.3079, 0]], "relaxed_in": "r²SCAN", "starting_structure": "a calculated one from the Materials Project"}, "ground_state": {"method": "r²SCAN", "program": "dft", "energy_above_hull_meV_per_atom": 51, "magnetic_order": "none"}, "notes_on_the_results": {"notes": ["The sums over the Fermi surface are at 300 K, without spin–orbit coupling. The plasma frequency is Drude's, unscreened. All electrons are taken to have one mean free path λ, which isn't calculated. Correlations that make electrons heavier are left out. The figures below failed a check, so they are only a guide, and aren't given as values.", "The plasma frequency is 1.62 eV along b, 0.96 along c and 0.80 along a, with a root mean square of 1.18. The root-mean-square velocity is 2.12 × 10⁵ m/s. On their own k-mesh, these sums have 0.13 states per eV and atom at the Fermi level.", "The resistivity times λ is 51.1 × 10⁻¹⁶ Ω m² along b, 109 along c and 138 along a, with a harmonic mean of 83.2.", "These figures fail our check of the slopes at some points, where the interpolated ones are about 8% too shallow.", "The remaining notes are on the crystal's structure and ground state.", "The crystal lies 51 meV per atom above another structure of this formula, one from our own calculations in space group P-42_1m.", "The ground state's bands, in r²SCAN, touch or overlap only slightly, and that functional can close a real gap."]}, "run_times": {"this_property": ["r²SCAN single point with band energies, 6 runs (6 atoms, 700 k-points): from 7 s (bands at 320 k-points) to 20 s (bands at 456 k-points) on 4 vCPUs, summing to 77 s.", "r²SCAN single point with band energies, 6 runs (6 atoms, 700 k-points): from 6 s (bands at 1,583 k-points) to 13 s (bands at 2,947 k-points) on 16 vCPUs, summing to 59 s.", "BoltzTraP2, band interpolation and Boltzmann transport, 3 runs (6 atoms, 2 bands): from 2 s (173 irreducible k-points) to 7 s (1,171 irreducible k-points) on 4 vCPUs (AMD EPYC), summing to 12 s.", "BoltzTraP2, band interpolation and Boltzmann transport, 2 runs (6 atoms, 2 bands): 28 s (3,165 irreducible k-points) and 3.9 min (8,841 irreducible k-points) on 32 vCPUs (Intel Xeon).", "Together these used 2.7 vCPU-hours."]}}